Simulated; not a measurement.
{"formula": "ScPd2Zn9", "space_group": "R-3m", "property": "plasma frequency and Fermi velocity", "method": {"name": "r²SCAN", "program": "The DFT code and BoltzTraP2 26.3.1", "known_error": "In our tests on 28 metals, its plasma frequencies missed the measured ones by 13% in the median and were mostly too high, most of all in the magnets Fe and FeSn, at 1.7 and 2.6 times the measured."}, "notes": ["BoltzTraP2 interpolated the bands from 826 irreducible k-points. The sums over the Fermi surface are at 300 K, without spin–orbit coupling. The plasma frequency is Drude's, unscreened. All electrons are taken to have one mean free path λ, which isn't calculated. Correlations that make electrons heavier are left out."], "values": {"plasma_frequency_eV": 3.39, "rms_fermi_velocity_1e5_m_per_s": 4.87, "resistivity_times_mean_free_path_1e-16_ohm_m2": 22.5, "lowest_plasma_frequency_eV": 2.61, "highest_plasma_frequency_eV": 3.72, "resistivity_times_mean_free_path_along_best_axis_1e-16_ohm_m2": 18.9, "resistivity_times_mean_free_path_along_worst_axis_1e-16_ohm_m2": 36.3}, "structure": {"cell": {"a": 4.996, "c": 24.387}, "sites": [["Sc", "3a", 0, 0, 0], ["Pd", "6c", 0, 0, 0.1399], ["Zn", "3b", 0, 0, 0.5], ["Zn", "6c", 0, 0, 0.3336], ["Zn", "18h", 0.1632, 0.8368, 0.2453]], "relaxed_in": "r²SCAN", "starting_structure": "a calculated one from the Alexandria database"}, "ground_state": {"method": "r²SCAN", "program": "dft", "energy_above_hull_meV_per_atom": 81, "magnetic_order": "none"}, "notes_on_the_results": {"notes": ["The plasma frequency is 3.72 eV in the ab plane and 2.61 along c, with a root mean square of 3.39. On their own k-mesh, these sums have 0.27 states per eV and atom at the Fermi level.", "The resistivity times λ is 18.9 × 10⁻¹⁶ Ω m² in the ab plane and 36.3 along c, with a harmonic mean of 22.5."]}, "run_times": {"this_property": ["r²SCAN single point with band energies (12 atoms, 256 k-points, bands at 58 k-points): 18 s on 4 vCPUs (AMD EPYC).", "r²SCAN single point with band energies, 6 runs (12 atoms, 256 k-points): from 9 s (bands at 132 k-points) to 20 s (bands at 826 k-points) on 16 vCPUs (AMD EPYC), summing to 92 s.", "BoltzTraP2, band interpolation and Boltzmann transport, 4 runs (12 atoms, 5 bands): from 4 s (58 irreducible k-points) to 7 s (826 irreducible k-points) on 4 vCPUs (AMD EPYC), summing to 20 s.", "Together these used 27 vCPU-minutes."]}}